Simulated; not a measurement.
{"formula": "Ga5AlSn", "space_group": "P4/mmm", "property": "Bader charges", "method": {"name": "r²SCAN, with Bader's analysis of the density", "program": "our DFT code", "known_error": "In our tests on over 100 crystals, our DFT code's and VASP's mean charges of an element differed by 0.01 e in the median, and by about 0.3 e at most, in perchlorates, where our DFT code's match a calculation with all the electrons."}, "notes": ["Sites are numbered by element in the order of the structure's list, and are given only where an element's atoms differ by 0.05 e or more.", "A Bader charge is not an oxidation state: in a salt it's usually smaller, and in an alloy it also counts how the atoms share the space.", "Our own script averages the atoms' charges, and gives any maximum of the density on a bond between two like atoms of a non-metal or metalloid to those atoms.", "Electrons between the atoms, as in an electride, count as an atom's unless the density has a maximum there.", "The values leave out spin–orbit coupling.", "The remaining notes are on the crystal's structure and ground state.", "r²SCAN puts grey tin, the reference for Sn, about 0.1 eV per atom too far below white tin, the metal (against the real difference in Mehl et al., arXiv:2010.07168). So a metal's formation energy can be about 0.1 eV too high for each Sn atom, as our fit to measured intermetallics also finds, with a wide scatter. That changes its energy above the hull only where elemental Sn is a competing phase."], "values": {"mean_charges_e": {"Ga": -0.16, "Al": 0.72, "Sn": 0.07}, "charges_of_unlike_sites_e": {"Ga1": -0.21, "Ga2": -0.15}, "mean_basin_volumes_Å3": {"Ga": 19.5, "Al": 13.6, "Sn": 27.6}}, "structure": {"cell": {"a": 4.135, "c": 8.115}, "sites": [["Ga", "1a", 0, 0, 0], ["Ga", "4i", 0, 0.5, 0.2415], ["Al", "1c", 0.5, 0.5, 0], ["Sn", "1b", 0, 0, 0.5]], "relaxed_in": "r²SCAN", "starting_structure": "a calculated one from the Alexandria database"}, "ground_state": {"method": "r²SCAN", "program": "our DFT code", "energy_above_hull_meV_per_atom": 136, "magnetic_order": "none"}, "run_times": {"this_property": ["Our DFT code, r²SCAN single point with Bader charges (7 atoms, 576 k-points): 27 s on 4 vCPUs (Intel Xeon)."]}}